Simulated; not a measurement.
{"material": "Rh(001) on Hf-ended SrHfO₃(010) (orthorhombic perovskite structure)", "family": "metal films on oxides and halides", "design": {"metal": "Rh(001)", "substrate": "SrHfO3(010):Hf"}, "interface": "Rh(001) on Hf-ended SrHfO₃(010) (orthorhombic perovskite structure)", "metal_structure": "fcc", "model": "A clean film on a clean face, at 0 K. It is strained to a common cell with at least six of its atoms to a layer, and never to a smaller one or a multiple of that, even where the two lattices match, so it usually meets the face at many different sites. The work of adhesion is the work to part them, or twice the metal's surface energy if that is less. The contact angle follows from it by the Young–Dupré equation.", "method": "r²SCAN+rVV10 with PAW at 450 eV, in the DFT code. The learned potential PET-MAD searched for the face's reconstruction and the film's placing, and DFT relaxed the lowest that it found, with the ceramic's lower half held and the film's outer layers rigid. There is no dipole correction. Each material's crystal and surface energy, and an insulator's band edges, were calculated once beforehand, and aren't among this design's timed runs.", "check_against_measurements": {"summary": "The work of adhesion was compared with published wetting, mostly read at second hand (Harding 1970, Ogino 1973, Li 1992, Gladkikh 2015, and others). Nearly all is of liquid drops, whose works were divided by 0.78, the median ratio of the liquids' measured tensions to the calculated surface energies. On 46 pairs, changes were 0.73 J/m² off, against 0.84 for predicting none, but changes of substrate alone were no better than predicting none, and Fe, Co and Ni on silica came out about 1 J/m² too low. So the least change is supported only for a change of metal. A single contact angle, fitted to all pairs, does better, at 0.60. Pairs that reacted in the laboratory were left out, though some are allowed here, such as Ti on MgO. The angle was not scored, and the height and the barrier are unchecked. Three pairs that were found later, on Y₂O₃ and BaTiO₃, were missed by 0.4 to 0.6 J/m², and leave those figures nearly as they are. Only 16 of the listed crystals were compared, so the rest are unchecked, as are films of Sb, Bi and compounds.", "properties": {"work of adhesion": {"bar": "missed, with an error in a change of 0.73 J/m² where at most 0.45 was allowed, and 73% of signs right where 80% were needed", "least_change_taken_as_resolved": "0.8 J/m²"}}, "failed": {"a work of adhesion's change between two substrates": "an error in a change of 0.68 J/m², against a bar of 0.45 and 0.60 for predicting no change"}}, "warnings": ["This face's ending names its highest atoms, or an ionic crystal's highest cation, which needn't make up its whole outer plane."], "work_of_adhesion_J_per_m2": 1.76, "work_to_part_J_per_m2": 1.76, "work_to_part_before_sides_relax_J_per_m2": 2.39, "work_to_part_by_PET_MAD_J_per_m2": 1.03, "given_back_as_sides_relax_J_per_m2": {"film": 0.14, "ceramic": 0.49}, "contact_angle_degrees": 115, "metal_surface_energy_J_per_m2": 3.08, "ceramic_surface_energy_mean_of_both_faces_J_per_m2": 1.52, "first_layer_above_highest_ceramic_atom_angstrom": 1.82, "first_layer_to_nearest_ceramic_atom": {"Rh–Sr": {"least_angstrom": 4.34, "mean_angstrom": 4.65, "film_atoms": 9, "film_atoms_near_the_least": 6, "near_means_within_angstrom": 0.35}, "Rh–O": {"least_angstrom": 2.12, "mean_angstrom": 2.59, "film_atoms": 9, "film_atoms_near_the_least": 5, "near_means_within_angstrom": 0.35}, "Rh–Hf": {"least_angstrom": 2.66, "mean_angstrom": 2.95, "film_atoms": 9, "film_atoms_near_the_least": 6, "near_means_within_angstrom": 0.35}}, "in_the_top_angstrom_of_a_cell_of_the_bare_face": "4 O and 2 Hf", "area_angstrom2": 66.5, "film_principal_strains": [0.0174, 0.0126], "angle_as_laid_between_film_shortest_in_plane_bond_and_face_shortest_repeat_degrees": 44.9, "k_mesh": [3, 3, 1], "electron_barrier_with_HSE06_edges_eV": 2.96, "ceramic_HSE06_gap_on_its_mesh_eV": 5.88, "barrier_range_over_the_middle_atoms_eV": 0.33, "barrier_definition": "The bulk's HSE06 conduction edge, lined up on the electrostatic potential at the slab's middle atoms, less the slab's r²SCAN+rVV10 Fermi level. The range is the span of those atoms' line-ups. That span is between single sites of a thin, relaxed slab, and isn't the mean's error. In 173 test designs the innermost atoms alone moved the mean by at most about 0.25 eV.", "bulk_HSE06_and_r2SCAN_edges_seconds_on_16_CPUs": 79, "crystals": ["SrHfO₃ is indexed in Pnma, with a = 5.781 Å, b = 8.139 Å, c = 5.754 Å, as DFT relaxed it. It started from the Materials Project's entry mp-3378, which PET-MAD relaxed first."], "structure_relaxed_by_PET_MAD": {"cell_angstrom": [[5.754, 5.781, 0.0], [-5.754, 5.781, 0.0], [0.0, 0.0, 25.118]], "elements": ["Sr", "Sr", "Sr", "Sr", "O", "O", "O", "O", "O", "O", "O", "O", "Hf", "Hf", "Hf", "Hf", "O", "O", "O", "O", "Sr", "Sr", "Sr", "Sr", "O", "O", "O", "O", "O", "O", "O", "O", "Hf", "Hf", "Hf", "Hf", "O", "O", "O", "O", "Rh", "Rh", "Rh", "Rh", "Rh", "Rh", "Rh", "Rh", "Rh", "Rh", "Rh", "Rh", "Rh", "Rh", "Rh", "Rh", "Rh", "Rh", "Rh", "Rh", "Rh", "Rh", "Rh", "Rh", "Rh", "Rh", "Rh", "Rh", "Rh", "Rh", "Rh", "Rh", "Rh", "Rh", "Rh", "Rh"], "positions_angstrom": [[-0.099, 5.559, 5.641], [-0.099, 11.34, 5.641], [-2.777, 8.449, 5.642], [2.976, 8.449, 5.642], [-0.382, 8.822, 5.5], [-0.382, 3.041, 5.5], [-2.494, 5.931, 5.5], [3.26, 5.931, 5.5], [1.665, 4.096, 7.228], [1.665, 9.878, 7.228], [-4.542, 6.987, 7.228], [1.212, 6.987, 7.228], [-2.884, 5.756, 7.483], [2.87, 5.756, 7.483], [0.007, 2.865, 7.483], [0.007, 8.646, 7.483], [-1.251, 10.305, 7.822], [-1.251, 4.524, 7.822], [-1.626, 7.414, 7.822], [4.128, 7.414, 7.822], [2.833, 3.012, 9.648], [-2.791, 3.0, 9.577], [-0.061, 5.844, 9.616], [0.026, 0.035, 9.621], [2.437, 5.754, 9.588], [-3.16, 5.486, 9.584], [0.27, 3.168, 9.59], [0.474, 8.598, 9.589], [-1.525, 7.281, 11.099], [-1.495, 1.54, 11.171], [4.382, 4.401, 11.094], [-1.35, 4.434, 11.704], [0.04, 2.865, 11.599], [-0.071, 8.668, 11.539], [-2.908, 5.867, 11.59], [2.928, 5.814, 11.548], [1.365, 1.388, 11.279], [1.235, 7.016, 11.952], [1.722, 4.143, 11.932], [-4.366, 4.323, 11.946], [4.478, 10.24, 13.864], [6.38, 8.219, 14.205], [2.567, 12.182, 14.222], [2.621, 8.27, 14.051], [4.473, 6.34, 14.045], [0.716, 10.258, 13.937], [6.412, 12.227, 13.92], [8.229, 10.099, 13.916], [4.457, 14.063, 14.084], [4.551, 12.12, 15.832], [6.38, 10.242, 15.82], [8.325, 8.321, 15.933], [2.593, 10.189, 15.859], [4.453, 8.288, 15.865], [6.377, 6.295, 15.908], [0.654, 8.3, 15.837], [2.557, 6.334, 15.832], [4.466, 4.43, 15.781], [4.481, 10.206, 17.724], [6.399, 8.279, 17.724], [2.564, 12.133, 17.724], [2.564, 8.279, 17.724], [4.481, 6.352, 17.724], [0.646, 10.206, 17.724], [6.399, 12.133, 17.724], [8.317, 10.206, 17.724], [4.481, 14.06, 17.724], [4.481, 12.133, 19.618], [6.399, 10.206, 19.618], [8.317, 8.279, 19.618], [2.564, 10.206, 19.618], [4.481, 8.279, 19.618], [6.399, 6.352, 19.618], [0.646, 8.279, 19.618], [2.564, 6.352, 19.618], [4.481, 4.425, 19.618]]}, "structure_relaxed_by_DFT": {"cell_angstrom": [[5.754, 5.781, 0.0], [-5.754, 5.781, 0.0], [0.0, 0.0, 25.118]], "elements": ["Sr", "Sr", "Sr", "Sr", "O", "O", "O", "O", "O", "O", "O", "O", "Hf", "Hf", "Hf", "Hf", "O", "O", "O", "O", "Sr", "Sr", "Sr", "Sr", "O", "O", "O", "O", "O", "O", "O", "O", "Hf", "Hf", "Hf", "Hf", "O", "O", "O", "O", "Rh", "Rh", "Rh", "Rh", "Rh", "Rh", "Rh", "Rh", "Rh", "Rh", "Rh", "Rh", "Rh", "Rh", "Rh", "Rh", "Rh", "Rh", "Rh", "Rh", "Rh", "Rh", "Rh", "Rh", "Rh", "Rh", "Rh", "Rh", "Rh", "Rh", "Rh", "Rh", "Rh", "Rh", "Rh", "Rh"], "positions_angstrom": [[-0.099, 5.559, 5.641], [-0.099, 11.34, 5.641], [-2.777, 8.449, 5.642], [2.976, 8.449, 5.642], [-0.382, 8.822, 5.5], [-0.382, 3.041, 5.5], [-2.494, 5.931, 5.5], [3.26, 5.931, 5.5], [1.665, 4.096, 7.228], [1.665, 9.878, 7.228], [-4.542, 6.987, 7.228], [1.212, 6.987, 7.228], [-2.884, 5.756, 7.483], [2.87, 5.756, 7.483], [0.007, 2.865, 7.483], [0.007, 8.646, 7.483], [-1.251, 10.305, 7.822], [-1.251, 4.524, 7.822], [-1.626, 7.414, 7.822], [4.128, 7.414, 7.822], [2.842, 3.008, 9.609], [-2.775, 2.998, 9.584], [-0.064, 5.829, 9.554], [0.074, 0.035, 9.611], [2.413, 5.826, 9.587], [-3.149, 5.495, 9.566], [0.294, 3.203, 9.559], [0.511, 8.586, 9.582], [-1.439, 7.252, 11.082], [-1.399, 1.514, 11.116], [4.369, 4.387, 11.025], [-1.38, 4.404, 11.63], [0.074, 2.891, 11.559], [-0.068, 8.693, 11.512], [-2.89, 5.875, 11.561], [2.995, 5.832, 11.512], [1.464, 1.483, 11.242], [1.49, 7.273, 12.124], [1.652, 4.285, 11.875], [-4.406, 4.409, 11.852], [4.426, 10.205, 13.806], [6.333, 8.224, 14.14], [2.518, 12.157, 14.15], [2.549, 8.237, 13.864], [4.432, 6.321, 13.981], [0.63, 10.274, 13.84], [6.3, 12.162, 13.859], [8.22, 10.113, 13.851], [4.419, 14.064, 14.014], [4.488, 12.093, 15.77], [6.336, 10.232, 15.756], [8.277, 8.324, 15.851], [2.516, 10.15, 15.76], [4.367, 8.29, 15.764], [6.329, 6.274, 15.839], [0.599, 8.28, 15.765], [2.505, 6.328, 15.762], [4.422, 4.418, 15.736], [4.428, 10.194, 17.645], [6.346, 8.267, 17.645], [2.511, 12.121, 17.645], [2.511, 8.267, 17.645], [4.428, 6.34, 17.645], [0.593, 10.194, 17.645], [6.346, 12.121, 17.645], [8.264, 10.194, 17.645], [4.428, 14.048, 17.645], [4.428, 12.121, 19.539], [6.346, 10.194, 19.539], [8.264, 8.267, 19.539], [2.511, 10.194, 19.539], [4.428, 8.267, 19.539], [6.346, 6.34, 19.539], [0.593, 8.267, 19.539], [2.511, 6.34, 19.539], [4.428, 4.413, 19.539]]}, "notes_on_the_results": {"warnings": ["The ceramic's top, from which the height is taken, is at its highest O, and 0.33 Å above the bare face's. Of the atoms in its outer 1 Å, 2 of 8 O have risen by 0.31 to 0.34 Å and 4 of 8 O have sunk by 0.21 to 0.51 Å. The rest have kept their heights within 0.1 Å."]}, "run_times": ["search of a film's placings with PET-MAD (76 atoms): 59 s on 16 vCPUs (AMD EPYC).", "r²SCAN+rVV10 relaxation of a slab, 5 runs (36 to 76 atoms): 22 to 225 s each on 16 vCPUs (AMD EPYC).", "r²SCAN+rVV10 levels of a slab (76 atoms): 46 s on 16 vCPUs (AMD EPYC)."]}